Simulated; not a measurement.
{"formula": "BaPb2F6", "space_group": "C2/m", "property": "band gap", "method": {"name": "HSE06, without phonons or spin–orbit coupling, but for the values that name the coupling", "program": "dft", "known_error": "In our tests on ten halides of Tl or Pb, HSE06 without spin–orbit coupling missed the measured gap by 0.3 eV on average, either way."}, "notes": ["HSE06's band edges were sought on its k-mesh, at points where the ground state's bands lie at or near their edges, and where its own levels pointed to a narrower gap. So a place that symmetry doesn't fix is usually taken from those bands, and is only rough.", "The change that spin–orbit coupling makes to the gap is from HSE06 made self-consistent with it.", "In our tests on five halides of Tl or Pb, HSE06's gap with the coupling was 0.4 to 1.0 eV narrower than the measured one.", "Coordinates of k are in the reciprocal axes of the conventional cell."], "values": {"band_gap_eV": 5.14, "gap_type": "indirect", "valence_top_at": "near k = (0, 0.45, 0)", "conduction_bottom_at": "zone-boundary point k = (0.5, 0.5, −0.5)", "least_direct_gap_eV": 5.17, "least_direct_gap_at": "zone-boundary point k = (0.5, 0.5, −0.5)", "band_gap_with_spin_orbit_eV": 4.81, "least_direct_gap_with_spin_orbit_eV": 4.85}, "structure": {"cell": {"a": 12.828, "b": 4.463, "c": 8.21, "beta": 121.99}, "sites": [["Ba", "2a", 0, 0, 0], ["Pb", "4i", 0.1788, 0, 0.6232], ["F", "4i", 0.0226, 0, 0.7023], ["F", "4i", 0.2381, 0, 0.3665], ["F", "4i", 0.3659, 0, 0.9166]], "relaxed_in": "r²SCAN", "starting_structure": "a calculated one from the Alexandria database"}, "ground_state": {"method": "r²SCAN", "program": "dft", "energy_above_hull_meV_per_atom": 101, "band_gap_eV": 4.31, "band_gap_with_spin_orbit_eV": 3.98, "magnetic_order": "none"}, "run_times": {"this_property": ["HSE06 single point with band energies, 2 runs (9 atoms): 9 s (24 k-points, bands at 2 k-points) and 16 s (36 k-points, bands at 5 k-points) on 16 vCPUs (Intel Xeon).", "HSE06+SOC single point with band energies (9 atoms, 24 k-points, bands at 2 k-points): 1.8 min on 16 vCPUs (Intel Xeon).", "Together these used 36 vCPU-minutes."]}}